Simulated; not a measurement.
{"formula": "Ta5Mn", "space_group": "P4/mmm", "property": "surface energy and work function", "of": {"face": "(0 0 1)", "terminations": ["Ta, with Ta at 1.71 Å and Ta at 3.49 Å beneath it as cut", "Ta, with Ta at 1.78 Å and Mn at 3.26 Å beneath it as cut"]}, "method": {"name": "r²SCAN on a slab", "program": "dft", "known_error": "In our r²SCAN tests, work functions were 0.2 eV too low on average and up to 0.7 (37 faces of 16 crystals), and five elements' mean surface energies within 21% of measurement; compounds' are untested."}, "notes": ["The surface stress is rough: in our test on one face of a metal, it went from 0.8 to 1.9 N/m with the mesh and the thickness.", "The cut breaks 59.3 Ta–Ta (2.83 to 3.49 Å) bonds per nm², for the two new faces together.", "The slab's two sides differ, so its energy and stress are their means, and any pair of numbers is in the order of the terminations.", "The slab is bare and stoichiometric. A learned potential (PET-OMat) chose its cut and starting positions, from which r²SCAN relaxed it, with its middle held. A reconstruction may have been missed, and no other thickness was tried.", "The values leave out spin–orbit coupling."], "structure": {"cell": {"a": 3.18, "c": 9.949}, "sites": [["Ta", "1a", 0, 0, 0], ["Ta", "2g", 0, 0, 0.3507], ["Ta", "2h", 0.5, 0.5, 0.1721], ["Mn", "1d", 0.5, 0.5, 0.5]], "relaxed_in": "r²SCAN", "starting_structure": "a calculated one from the Alexandria database", "slab": {"atoms": 12, "thickness_A": 19.9, "surface_cell": {"a": 3.18, "b": 3.18, "gamma": 90.0}}}, "values": {"mean_surface_energy_J_per_m2": 3.05, "work_function_eV": [4.18, 4.34], "mean_tensile_surface_stress_averaged_over_directions_N_per_m": 4.2, "outer_atoms_move_out_from_slab_middle_A": [{"Ta": -0.16}, {"Ta": -0.04}]}, "ground_state": {"method": "r²SCAN", "program": "dft", "energy_above_hull_meV_per_atom": 52, "magnetic_order": "none"}, "notes_on_the_results": {"notes": ["Another cut of this face gives 3.01 J/m², as the mean of its two sides.", "Another cut of this face gives 3.21 J/m²."]}, "run_times": {"this_property": ["The learned potential PET-OMat, first guess at the structure, which DFT may not use (6 atoms): 12 s on 4 vCPUs (AMD EPYC).", "The learned potential PET-OMat, screening and relaxations of candidate slabs, 3 runs (at most 112 atoms): from 20 s (1 face) to 3.1 min (14 faces) on 16 vCPUs (AMD EPYC), summing to 4.5 min.", "r²SCAN relaxation in a fixed cell, 6 runs (cell with vacuum): from 18 s (12 atoms, 144 k-points, 4 steps) to 2.5 min (60 atoms, 24 k-points, 6 steps) on 16 vCPUs (Intel Xeon), summing to 6.3 min.", "r²SCAN single point, 6 runs: from 15 s (12 atoms, 1,071 k-points) to 2.5 min (60 atoms, 51 k-points, cell with vacuum) on 16 vCPUs, summing to 6.1 min.", "r²SCAN single point, 5 runs: from 33 s (6 atoms, 2,023 k-points) to 96 s (6 atoms, 2,262 k-points) on 4 vCPUs (Intel Xeon), summing to 5.1 min.", "Together these used 4.9 vCPU-hours.", "These runs were for 6 cuts of its faces together."]}}